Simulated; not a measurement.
{"property": "formation energy and charge levels of a defect in a 2D semiconductor or insulator", "host": "monolayer MoS₂ (2H)", "formula": "MoS2", "defect": "Mo on a site of S", "symbol": "Mo_S", "series": ["Atoms on a site of S, in monolayer MoS₂, with what is put in changing", "Monolayers with Mo on the site of an anion, with the host changing", "Mo_S in monolayer MoS₂, with the biaxial strain changing"], "method": "Plane-wave PAW DFT in our DFT code, on a free-standing monolayer that repeats only in its plane, with no symmetry and no vibrations. r²SCAN+rVV10 made 106 rough relaxations in a cell of 48 sites at one k-point, from different sites, remade bonds, random moves and net spins, and from the lowest neutral shapes among 120 relaxations in the learned potential PET-MAD and in another. r²SCAN+rVV10 relaxed the lowest few at each charge in the main cell of 108 sites at Γ, and HSE06, which has no dispersion here, relaxed the lowest few of those, and each charge's shape at the next. r²SCAN+rVV10 also tried HSE06's lowest. rev-vdW-DF2 relaxed only r²SCAN+rVV10's lowest, or failing that HSE06's. Each of these three functionals has its own lattice, which is held. Forces were brought under 0.025 eV/Å. The charges from −2 to +2 were tried. The screened hybrid is a single point on HSE06's structure. It is r²SCAN with a share of exact exchange that follows the sheet's calculated screening, from 6% at short range to 100% at long range. Spin–orbit coupling is only in the values that name it, which are single points with any moment along the normal. Each listed charge's lowest state in the main cell was tested by our DFT code's search for lower electronic states. A charged cell is corrected to a lone defect by our own form of the dielectric-slab correction (after Komsa and others, Phys. Rev. X 4, 031044), with r²SCAN+rVV10's static polarisabilities and the far atoms' potentials. The large cell has 243 sites.", "lab_check_and_known_error": "This kind missed its lab check for levels, sites and ionisation energies, and passed it for the type of doping. The levels were measured by tunnelling in Mo and W dichalcogenides on substrates, while these sheets are free, and are themselves uncertain by 0.1 to 0.35 eV. With spin–orbit shifts added, HSE06's one-electron levels missed 21 measured depths by 0.30 eV on average (14% of the gap, against a mark of 10%), mostly by being shallower, and ordered 87% of clearly different pairs rightly. Its charge transition levels missed 12 by 0.29 eV (15%), the screened hybrid's by 0.27 (14%), and both ordered only 55% rightly. HSE06 had the measured type of doping in 24 of 26 cases, and the site, shape or spin in 10 of 14, some of them measured on thicker crystals, and two hosts' ionisation energies missed by 3% on average. Before doubtful measurements were set aside those were 25 of 29, 10 of 15 and, for three hosts, 6%. No formation energy was checked against a measurement. In r²SCAN+rVV10, and mostly in Mo and W dichalcogenides, a cell about twice as large moved formation energies and levels by 0.02 eV on average (under 1% of the mean energy or gap), though a shallow carrier's can move by 0.2. In that functional VASP repeated 49 formation energies to 0.02 eV on average (0.7% of their mean size), and 99 levels to under 0.01 eV (0.3% of the gap). In 59 cases from across this kind, a search with three times the starts found an HSE06 state that was over 0.1 eV lower (4% of a typical gap) at 10 of 195 charges, by up to 0.85 eV, though at none in a Mo or W dichalcogenide.", "definitions": "A defect counts as named while its guests stay near their sites and no other atom leaves its own by most of a bond. Other defects of the same atoms, such as swaps, weren't searched in full. Charge transition levels are thermodynamic, between the lowest shapes and spins found at each charge, and include the weakly screened energy of charging a sheet in vacuum. Of the band gaps, only the screened hybrid's and G₀W₀'s have that energy too, so a level just beyond another method's edge (a negative depth) can be inside a free sheet's gap. The screened hybrid's depths can be a few tenths of an eV too large, as its gap is mostly wider than G₀W₀'s and lacks spin–orbit coupling. A substrate or a dielectric would narrow the gap, and make donors and acceptors shallower. A carrier spreads over the cell if its mean weight on the outer half of the atoms is over 60% of that on all. A charge that is only such a carrier isn't counted, and a method that doesn't hold a charge has no value for its levels. A defect that is positive at mid-gap acts as a donor, and one that is negative as an acceptor, while a neutral one may still be a deep trap. There two charges are given where a level lies within 0.1 eV, and a neutral defect's spread carrier counts as given up. The screening length is 2π times the in-plane polarisability. One-electron levels are Kohn–Sham eigenvalues above that method's valence band, aligned by the far atoms with no charge correction. They're among the ten bands on either side of the last filled one, less those that spread over the cell. Without spin or spin–orbit coupling each holds two electrons. HSE06's solid reservoirs have r²SCAN+rVV10's cells, which are scaled to its own minimum unless they hold layers, chains or molecules. In a limit that is rich in one of the host's elements, the monolayer sets the other's, and no further compound is considered. A method in which the monolayer is unstable against its elements has no such limits. Heights count from the bent sheet, and nearest atoms are in Å from the defect's middle, with z along the normal. Moments are Hirshfeld's. A small v is a vacancy.", "notes": ["In HSE06 the level to the charge +2 lies well inside the valence band, and isn't listed.", "At the charge -2, HSE06 didn't hold a further electron at the defect."], "host_values": {"lattice_constants_Å": {"HSE06": [3.15], "r²SCAN+rVV10": [3.172], "rev-vdW-DF2": [3.17]}, "bonds_in_HSE06_Å": {"Mo–S": [2.39]}, "band_gap_eV": {"HSE06": 2.22, "screened hybrid": 2.75, "r²SCAN+rVV10": 1.77, "rev-vdW-DF2": 1.73, "r²SCAN+rVV10 with spin–orbit coupling": 1.73, "G₀W₀ from r²SCAN, on HSE06's structure": 2.49}, "valence_band_from_the_vacuum_eV": {"HSE06": -6.38, "screened hybrid": -6.66, "r²SCAN+rVV10": -6.16, "rev-vdW-DF2": -6.16, "r²SCAN+rVV10 with spin–orbit coupling": -6.12}, "static_screening_length_in_r²SCAN+rVV10_Å": 42.2, "formation_energy_eV_per_formula_unit": {"HSE06": -2.92, "r²SCAN+rVV10": -2.78, "rev-vdW-DF2": -2.68}}, "formation_energy_when_neutral_eV": {"from bcc Mo and α-S": {"HSE06": 4.98, "r²SCAN+rVV10": 5.26, "rev-vdW-DF2": 5.35, "r²SCAN+rVV10 in the large cell": 5.26}, "Mo-rich": {"HSE06": 3.52, "r²SCAN+rVV10": 3.87, "rev-vdW-DF2": 4.02}, "S-rich": {"HSE06": 7.9, "r²SCAN+rVV10": 8.04, "rev-vdW-DF2": 8.03}}, "charge_with_the_Fermi_level_at_mid_gap": {"HSE06": "0", "screened hybrid": "0", "r²SCAN+rVV10": "0", "rev-vdW-DF2": "0"}, "charges_stable_within_the_gap": {"HSE06": [1, 0, -1], "screened hybrid": [1, 0, -1]}, "charge_transition_levels": [{"transition": "(+1/0)", "from_the_vacuum_eV": {"HSE06": -5.82, "screened hybrid": -5.77, "r²SCAN+rVV10": -5.76, "rev-vdW-DF2": -5.71, "r²SCAN+rVV10 with spin–orbit coupling": -5.75, "r²SCAN+rVV10 in the large cell": -5.77}, "above_the_valence_band_eV": {"HSE06": 0.55, "screened hybrid": 0.89, "r²SCAN+rVV10": 0.4, "rev-vdW-DF2": 0.45, "r²SCAN+rVV10 with spin–orbit coupling": 0.37, "r²SCAN+rVV10 in the large cell": 0.39}, "below_the_conduction_band_eV": {"HSE06": 1.67, "screened hybrid": 1.86, "r²SCAN+rVV10": 1.36, "rev-vdW-DF2": 1.28, "r²SCAN+rVV10 with spin–orbit coupling": 1.36, "r²SCAN+rVV10 in the large cell": 1.37}}, {"transition": "(0/-1)", "from_the_vacuum_eV": {"HSE06": -4.76, "screened hybrid": -4.75, "r²SCAN+rVV10": -4.75, "rev-vdW-DF2": -4.64, "r²SCAN+rVV10 with spin–orbit coupling": -4.75, "r²SCAN+rVV10 in the large cell": -4.75}, "above_the_valence_band_eV": {"HSE06": 1.62, "screened hybrid": 1.91, "r²SCAN+rVV10": 1.41, "rev-vdW-DF2": 1.52, "r²SCAN+rVV10 with spin–orbit coupling": 1.38, "r²SCAN+rVV10 in the large cell": 1.41}, "below_the_conduction_band_eV": {"HSE06": 0.61, "screened hybrid": 0.84, "r²SCAN+rVV10": 0.36, "rev-vdW-DF2": 0.21, "r²SCAN+rVV10 with spin–orbit coupling": 0.35, "r²SCAN+rVV10 in the large cell": 0.36}}], "agreement_of_the_methods": "HSE06, r²SCAN+rVV10 and rev-vdW-DF2 agree on the sign of the formation energy from the elements, and span 0.37 eV, or 7% of the largest. HSE06, screened hybrid, r²SCAN+rVV10 and rev-vdW-DF2 agree on its charge at mid-gap. From the vacuum, the 4 functionals' (+1/0) levels span 0.11 eV, or 5% of HSE06's gap. From the vacuum, the 4 functionals' (0/-1) levels span 0.12 eV, or 5% of HSE06's gap.", "states": [{"charge": 1, "method": "HSE06", "net_spin_μB": 1, "structure": "One Mo lies 0.29 Å outwards and 0.58 Å sideways from a site of S, with 4 S at 2.53 (×2), 3.07 and 3.10 Å and 4 Mo at 2.55 (×2), 2.93 and 3.57 Å.", "largest_moments_μB": ["Mo 1.06", "Mo -0.08", "Mo -0.08", "Mo 0.08", "Mo -0.07"], "Bader_charges_e": ["Mo +0.70"], "one_electron_levels_in_the_gap_eV": {"HSE06": ["1.52: up, empty, 76% on Mo, 24% on S", "1.64: up, empty, 84% on Mo, 16% on S", "2.03: up, empty, 74% on Mo, 26% on S", "2.16: up, empty, 76% on Mo, 24% on S", "1.75: down, empty, 75% on Mo, 25% on S", "2.02: down, empty, 77% on Mo, 23% on S", "2.16: down, empty, 78% on Mo, 22% on S"], "r²SCAN+rVV10 with spin–orbit coupling": ["0.95: empty", "1.01: empty", "1.11: empty", "1.46: empty", "1.54: empty", "1.57: empty", "1.66 (×2): empty"]}, "charge_correction_eV": 0.83, "nearest_atoms": ["Mo 0.00 0.00 1.73", "Mo 1.97 1.15 -0.10", "S -1.04 -2.29 1.48", "S -2.51 0.26 1.48", "Mo 0.47 -1.52 -0.26", "Mo -1.09 1.19 -0.25", "S 2.01 -2.31 1.42", "S -1.01 2.92 1.42", "S 2.00 2.94 1.48", "S 3.54 0.29 1.48", "S 0.49 0.30 -1.78", "Mo -2.66 -1.52 -0.12"]}, {"charge": 0, "method": "HSE06", "net_spin_μB": 2, "structure": "One Mo lies 0.35 Å outwards and 0.15 Å sideways from a site of S, with 3 Mo at 2.59 and 2.70 (×2) Å and 4 S at 2.91 (×2) and 3.09 (×2) Å.", "largest_moments_μB": ["Mo 2.20", "Mo -0.24", "Mo -0.20", "Mo -0.20", "Mo 0.08", "Mo 0.08", "Mo 0.07"], "Bader_charges_e": ["Mo +0.62"], "one_electron_levels_in_the_gap_eV": {"HSE06": ["0.18 (×2): up, filled, 78% on Mo, 22% on S", "1.77: up, empty, 82% on Mo, 18% on S", "0.12: down, filled, 75% on Mo, 25% on S"], "r²SCAN+rVV10 with spin–orbit coupling": ["0.11: filled", "0.39: filled", "0.50: filled", "1.12: empty"]}, "nearest_atoms": ["Mo 0.00 0.00 1.79", "Mo -1.55 1.02 -0.17", "Mo 1.55 1.02 -0.17", "Mo 0.00 -1.64 -0.21", "S -1.54 -2.45 1.45", "S 1.54 -2.45 1.45", "S -1.51 2.77 1.47", "S 1.51 2.77 1.47", "S 3.06 0.13 1.45", "S -3.06 0.13 1.45", "S 0.00 0.15 -1.75"], "next_states_found": [{"higher_by_eV": {"HSE06": 0.34}, "net_spin_μB": 4, "structure": "One Mo lies 0.57 Å outwards and 0.27 Å sideways from a site of S, with 3 Mo at 2.76, 2.81 and 2.96 Å and 3 S at 2.84, 2.91 and 3.07 Å."}]}, {"charge": -1, "method": "HSE06", "net_spin_μB": 3, "structure": "One Mo lies 0.43 Å outwards from a site of S, with 3 Mo at 2.74 Å and 6 S at 3.08 Å.", "largest_moments_μB": ["Mo 3.18", "Mo -0.25", "Mo -0.25", "Mo -0.25", "Mo 0.10", "Mo 0.10", "Mo 0.10"], "Bader_charges_e": ["Mo +0.56"], "one_electron_levels_in_the_gap_eV": {"HSE06": ["0.18 (×2): up, filled, 76% on Mo, 24% on S", "0.51 (×2): up, filled, 82% on Mo, 18% on S", "0.83: up, filled, 81% on Mo, 19% on S", "0.46 (×2): down, filled, 75% on Mo, 25% on S"], "r²SCAN+rVV10 with spin–orbit coupling": ["0.07: filled", "0.19: filled", "0.40 (×2): filled", "0.72: filled", "0.83: filled", "0.98: filled"]}, "charge_correction_eV": 0.7, "nearest_atoms": ["Mo 0.00 0.00 1.89", "Mo 1.57 0.91 -0.16", "Mo 0.00 -1.82 -0.16", "Mo -1.58 0.91 -0.16", "S -1.52 2.64 1.46", "S 1.53 -2.64 1.46", "S 3.05 -0.01 1.46", "S 1.52 2.64 1.46", "S -3.05 -0.01 1.46", "S -1.53 -2.64 1.46", "S 0.00 0.00 -1.69"]}], "lowest_neutral_shapes_of_the_search": [{"method": "r²SCAN+rVV10, roughly, in the small cell", "above_the_lowest_eV": 0.0, "net_spin_μB": 2, "structure": "One Mo lies 0.32 Å outwards and 0.22 Å sideways from a site of S, with 3 Mo at 2.55, 2.71 and 2.73 Å and 3 S at 2.85, 2.89 and 3.08 Å."}, {"method": "r²SCAN+rVV10, roughly, in the small cell", "above_the_lowest_eV": 0.66, "net_spin_μB": 0, "structure": "One Mo lies 1.12 Å sideways from a site of S, with 4 Mo at 2.29, 2.64, 3.10 and 3.27 Å and 3 S at 2.37 and 2.54 (×2) Å. Of the host's atoms, these have drawn apart: Mo–S from 2.40 to 3.27 Å."}, {"method": "r²SCAN+rVV10, roughly, in the small cell", "above_the_lowest_eV": 0.72, "net_spin_μB": 0, "structure": "One Mo lies 0.32 Å outwards and 0.46 Å sideways from a site of S, with 3 Mo at 2.54, 2.60 and 2.88 Å and 3 S at 2.57, 2.68 and 3.00 Å."}, {"method": "r²SCAN+rVV10, roughly, in the small cell", "above_the_lowest_eV": 0.93, "net_spin_μB": 0, "structure": "One Mo lies 0.39 Å inwards and 0.75 Å sideways from a site of S, with 4 Mo at 2.38 (×2), 2.80 and 3.13 Å and 3 S at 2.53 (×2) and 2.55 Å."}], "run_times": ["r²SCAN+rVV10 single point in our DFT code (48 atoms): 16 s on 4 vCPUs (AMD EPYC).", "r²SCAN+rVV10 rough relaxations of the search, up to eight in turn, in our DFT code, 23 runs (48 atoms): 46 to 2,262 s each on 4 vCPUs (AMD EPYC).", "relaxations with a learned potential, and not DFT (48 atoms): 13 s on one shared H100.", "relaxations with the learned potential PET-MAD, and not DFT (48 atoms): 116 s on 16 vCPUs (AMD EPYC).", "r²SCAN+rVV10 single point in our DFT code, 6 runs (108 atoms): 25 to 49 s each on 16 vCPUs (AMD EPYC).", "r²SCAN+rVV10 relaxation in our DFT code, 14 runs (108 atoms): 53 to 189 s each on 16 vCPUs (AMD EPYC).", "HSE06 single point in our DFT code (108 atoms): 13 s on one H200.", "HSE06 relaxation in our DFT code, 8 runs (108 atoms): 159 to 434 s each on 16 vCPUs (AMD EPYC).", "HSE06 relaxation in our DFT code, 4 runs (108 atoms): 14 to 21 s each on one H200.", "HSE06 search for a lower electronic state in our DFT code (108 atoms): 46 s on one H200.", "r²SCAN+rVV10 search for a lower electronic state in our DFT code, 4 runs (108 atoms): 127 to 355 s each on 16 vCPUs (AMD EPYC).", "screened hybrid single point in our DFT code (108 atoms): 22 s on one H200.", "screened hybrid single point with a search for a lower electronic state in our DFT code (108 atoms): 36 s on one H200.", "rev-vdW-DF2 single point in our DFT code (108 atoms): 21 s on 16 vCPUs (AMD EPYC).", "rev-vdW-DF2 relaxation with a search for a lower electronic state in our DFT code, 4 runs (108 atoms): 54 to 113 s each on 16 vCPUs (AMD EPYC).", "r²SCAN+rVV10 spin–orbit single point in our DFT code (108 atoms): 10 s on one H200.", "r²SCAN+rVV10 spin–orbit single point with a search for a lower electronic state in our DFT code (108 atoms): 17 s on one H200.", "r²SCAN+rVV10 single point in our DFT code (243 atoms): 14 s on one H200.", "r²SCAN+rVV10 relaxation in our DFT code (243 atoms): 19 s on one H200.", "HSE06 search for a lower electronic state in our DFT code, 3 runs (108 atoms): 621 to 844 s each on 16 vCPUs (AMD EPYC).", "screened hybrid single point with a search for a lower electronic state in our DFT code, 3 runs (108 atoms): 2,149 to 2,459 s each on 16 vCPUs (AMD EPYC).", "r²SCAN+rVV10 spin–orbit single point with a search for a lower electronic state in our DFT code, 3 runs (108 atoms): 297 to 532 s each on 32 vCPUs (AMD EPYC).", "r²SCAN+rVV10 relaxation in our DFT code, 3 runs (243 atoms): 148 to 197 s each on 32 vCPUs (AMD EPYC)."]}